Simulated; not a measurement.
{"formula": "BaMgCdCl6", "space_group": "P-31c", "property": "band gap", "method": {"name": "HSE06, without phonons or spin–orbit coupling, but for the values that name the coupling", "program": "dft"}, "values": {"band_gap_eV": 5.85, "gap_type": "direct", "valence_top_at": "Γ", "conduction_bottom_at": "Γ", "least_direct_gap_eV": 5.85, "band_gap_with_spin_orbit_eV": 5.82}, "structure": {"cell": {"a": 6.657, "c": 13.11}, "sites": [["Ba", "2b", 0, 0, 0], ["Mg", "2c", "1/3", "2/3", 0.25], ["Cd", "2d", "2/3", "1/3", 0.25], ["Cl", "12i", 0.0133, 0.3775, 0.1385]], "relaxed_in": "r²SCAN+rVV10", "starting_structure": "a calculated one from the Alexandria database"}, "ground_state": {"method": "r²SCAN+rVV10", "program": "dft", "energy_above_hull_meV_per_atom": 41, "band_gap_eV": 5.07, "magnetic_order": "none"}, "notes_on_the_results": {"notes": ["The gap with spin–orbit coupling is HSE06's, less the 0.03 eV that the coupling takes from the gap in r²SCAN on this structure."], "on_the_method": {"known_error": "In our tests on ten ionic halides to which it gave 4 to 6 eV, HSE06 was 1.1 to 2.6 eV narrower than the measured band gap."}}, "run_times": {"this_property": ["HSE06 single point with band energies (18 atoms, 12 k-points, bands at 3 k-points): 18 s on 16 vCPUs (AMD EPYC).", "r²SCAN single point, 2 runs (18 atoms): 18 s (32 k-points) and 22 s (108 k-points) on 4 vCPUs (Intel Xeon).", "r²SCAN single point with band energies (18 atoms, 32 k-points, bands at 30 k-points): 9 s on 16 vCPUs (Intel Xeon).", "r²SCAN single point with band energies (18 atoms, 32 k-points, bands at 3 k-points): 16 s on 4 vCPUs (Intel Xeon).", "r²SCAN+SOC single point with band energies (18 atoms, 32 k-points, with a search for the band edges over many further k-points): 18 s on 16 vCPUs (Intel Xeon).", "Together these used 16 vCPU-minutes.", "Of these, the runs added for a study of the band edges with spin–orbit coupling (methods run: r²SCAN, r²SCAN+SOC) used 11 vCPU-minutes.", "A calculation may also rest on runs that weren't added for it."]}}